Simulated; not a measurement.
{"formula": "FeIr3", "space_group": "Pm-3m", "property": "core-level shift in X-ray photoemission", "of": {"line": "Fe 2p", "reference": "LaFePO, in space group 129"}, "method": {"name": "r²SCAN without spin–orbit coupling, with a core electron lifted to the Fermi level on one atom in a supercell of 32 atoms, and the valence electrons relaxed (ΔSCF). Our own script subtracts the reference crystal's result", "program": "VASP 6.6.1", "known_error": "Our only tests on magnets were ten lines of Fe, Co, Ni, NiO, Co₃Sn₂S₂, CuBi₂O₄ and VN (to which r²SCAN gives moments), of which divalent Cu's lay 1.5 eV below the measured one, and the others from 0.7 below to 0.4 above, while in ionic oxides without moments most lines were about 1 eV too high."}, "notes": ["A positive shift is a higher binding energy than the reference's. The initial-state part is from the level's depth in the ground state, and the screening part is positive where the hole is screened less well than in the reference. Satellites, vibrations and surfaces are left out.", "The level's depth is from the crystal's own cell, and the screening part from two runs of the supercell with the same settings, with the hole and without. There the hole's atom is a species of its own, and the others may have softer PAW files.", "The reference was calculated at its structure as relaxed in r²SCAN.", "The remaining notes are on the crystal's structure and ground state.", "A real form can lie above another if it is made at high pressure or temperature. DFT can also misrank two forms, as r²SCAN puts rutile above anatase, and hcp Co above bcc.", "r²SCAN puts the magnetic metals Cr, Fe and Co too low in energy beside many of their compounds, so one that has been made can seem unstable, most of all where that element is among its competing phases.", "r²SCAN can give a metal moments that are too large, or that the real one lacks, and can choose the wrong order."], "caution": "Some of these results are doubtful; see the notes after them.", "structure": {"cell": {"a": 3.806}, "sites": [["Fe", "1a", 0, 0, 0], ["Ir", "3c", 0, 0.5, 0.5]], "relaxed_in": "r²SCAN", "starting_structure": "a calculated one from the Materials Project"}, "values": {"binding_energy_shift_eV": null, "counted_from": "the Fermi level", "reference_counted_from": "the Fermi level"}, "ground_state": {"method": "r²SCAN", "program": "our DFT code", "energy_above_hull_meV_per_atom": 31, "magnetic_order": "antiferromagnetic"}, "notes_on_the_results": {"notes": ["Without any hole, VASP's electrons ended with other moments, and so not in the crystal's own state. These numbers are that other state's, and aren't counted as this crystal's values.", "These are the figures that aren't counted. Fe: 707.23 eV, which is 0.43 higher than in LaFePO: +0.51 from the level's depth in the ground state, and −0.08 from the screening of the hole.", "The spins were started in the crystal's antiferromagnetic order. The reference, LaFePO, is calculated with no moments allowed, so any shift includes what the moments themselves do. The calculated moment on Fe, if it is real, would split the line into a multiplet. That is left out, since the level is averaged over both spins, so a spectrum's tallest peak may lie elsewhere. The hole changes its atom's valence moment from 3.2 to 1.9 μB. A real line then has satellites, and this is the energy of its best screened part.", "The remaining notes are on the crystal's structure and ground state.", "Another structure of this formula, one from the Materials Project in space group I4/mmm, lies 16 meV per atom below the crystal.", "In its magnetic order, a distortion strains the crystal by up to 0.6%, which is averaged out in the structure that is given."]}, "run_times": {"this_property": ["VASP, r²SCAN ground state with its core levels, 2 runs (8 atoms): 7.2 min (810 k-points, spin-polarised) and 13 min (648 k-points) on 16 vCPUs.", "VASP, r²SCAN ΔSCF core-level binding energy from a ground state and a core-hole run, 2 runs: 22 min (32 atoms, 75 k-points, spin-polarised) and 51 min (64 atoms, 3×3×3 k-mesh) on 16 vCPUs (Intel Xeon).", "Together these used 25 vCPU-hours.", "Its runs, timed or not, include those on its reference."]}}